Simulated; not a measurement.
{"formula": "SrZrO3", "space_group": "Imma", "property": "band gap", "method": {"name": "HSE06, without phonons or spin–orbit coupling, but for the values that name the coupling", "program": "dft"}, "notes": ["HSE06's band edges were sought on its k-mesh, at points where the ground state's bands lie at or near their edges, and where its own levels pointed to a narrower gap. So a place that symmetry doesn't fix is usually taken from those bands, and is only rough.", "Coordinates of k are in the reciprocal axes of the conventional cell."], "values": {"band_gap_eV": 5.13, "gap_type": "indirect", "valence_top_at": "zone-boundary point k = (0, 1, 0)", "conduction_bottom_at": "Γ", "least_direct_gap_eV": 5.28, "least_direct_gap_at": "near k = (0, 0.1, 0)", "band_gap_with_spin_orbit_eV": 5.12}, "structure": {"cell": {"a": 5.825, "b": 8.181, "c": 5.843}, "sites": [["Sr", "4e", 0, 0.25, 0.4895], ["Zr", "4a", 0, 0, 0], ["O", "4e", 0, 0.25, 0.9179], ["O", "8g", 0.25, 0.0451, 0.25]], "relaxed_in": "r²SCAN", "starting_structure": "a calculated one from the Materials Project"}, "ground_state": {"method": "r²SCAN", "program": "dft", "energy_above_hull_meV_per_atom": 0, "band_gap_eV": 4.15, "magnetic_order": "none"}, "notes_on_the_results": {"notes": ["The gap with spin–orbit coupling is HSE06's, less the 0.01 eV that the coupling takes from the gap in r²SCAN on this structure."], "on_the_method": {"known_error": "In our tests on crystals other than halides to which it gave 4 to 6 eV, HSE06 missed 14 measured band gaps by 0.4 eV on average, nearly always too narrow, and 28 edges of absorption by as much, either way."}}, "run_times": {"this_property": ["HSE06 single point with band energies (10 atoms, 48 k-points, bands at 6 k-points): 13 s on 16 vCPUs (AMD EPYC).", "r²SCAN+SOC single point with band energies (10 atoms, 4×4×4 k-mesh, with a search for the band edges over many further k-points): 8 s on 16 vCPUs (AMD EPYC).", "Together these used 5.6 vCPU-minutes.", "Of these, the runs added for a study of the band edges with spin–orbit coupling (methods run: r²SCAN+SOC) used 2.1 vCPU-minutes.", "A calculation may also rest on runs that weren't added for it."]}}